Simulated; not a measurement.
{"series": "A molecule breaks one of a surface atom's bonds (the proton's relay: none; the surface: α-quartz SiO₂(10-10) with 7.6 vicinal silanols per nm²; the site: 1; the bond: to *O (a back bond); the atom's end groups: F₃; the atom's bonds to the solid: 1; the earlier steps: 2 × HF)", "what_changes": "the etchant", "about": "These values are gathered from the members' own records, and the series may have further members that aren't given here. A pair of members is compared in the methods that have both. The methods disagree on it if two put it in opposite orders, each by more than any stated margin, and it's otherwise too close to tell if one is within that margin. Signs are counted likewise. A percentage is null where the mean size is within the margin. Agreement between methods doesn't show that they're right.", "quantities": [{"quantity": "the barrier from the lowest earlier minimum on the surface to the saddle, in eV", "methods_and_checks": ["Plane-wave PAW DFT on slabs in VASP 6.6.1, with no zero-point terms. A learned potential proposed the structures, r²SCAN+rVV10 converged them, and any other method is a single point on those. Where 17 saddles from the same search were set against experiments, mostly for small molecules on silicon and metals, r²SCAN+rVV10's energy from the gas was off by 0.38 eV on average (70% of their mean size), and too low in 16. Against seven measured activation energies of eliminations from silanes, halodisilanes and germanes in the gas, r²SCAN+rVV10 with zero-point terms was off by 0.18 eV on average (8%), and missed our mark on the changes between like reactions (0.28 eV off, or about 100% of their mean size). On those molecules ωB97M-V (7%) and CCSD(T) (5%) met our marks. The highest step of one atom's removal didn't predict the measured activation energies of eight whole etches of Si and SiO₂, and missed our mark. Three of those, all by halogens or their atoms, had a stage for which no path to a stable product was found, and the other five were off by 0.8 eV on average (about 80%). These checks, and any counts of repeated searches, are from calculations in our DFT code, another code. The quickest 26 of 28 steps that were searched afresh in both codes had the same sort of outcome, though in one a search found only a part of the path. Their r²SCAN+rVV10 barriers and other energies differed by a mean 0.018 eV (under 2%), and by at most 0.05 eV but for two reaction energies (0.13 and 0.28 eV), whose searches probably found different products. The other 2 weren't compared. RPBE has no dispersion term, so can put a state that dispersion binds, as it does a large adsorbed molecule, far too high. The methods' agreement is therefore also counted without it. A value “on a cluster” is a hybrid's on the slab, corrected to the named method on a cluster that is cut from it, and so isn't independent of that hybrid's."], "members": [{"member": "Cl₂", "note": "Its value was withheld."}, {"member": "HCl", "note": "Its own record lists a doubt. It counts from an adsorbed form off the path, and 1.00 eV of it in r²SCAN+rVV10 is only the rise from there to the path's start.", "r²SCAN+rVV10": 1.49, "HSE06-D3(BJ)": 1.48, "rev-vdW-DF2": 1.43, "RPBE": 1.49}, {"member": "HF", "r²SCAN+rVV10": 1.27, "CCSD(T) on a cluster": 1.48, "HSE06-D3(BJ)": 1.34, "rev-vdW-DF2": 1.23, "RPBE": 1.49, "ωB97M-V on a cluster": 1.36}, {"member": "H₂O", "r²SCAN+rVV10": 1.28, "CCSD(T) on a cluster": 1.48, "HSE06-D3(BJ)": 1.3, "rev-vdW-DF2": 1.2, "RPBE": 1.44, "ωB97M-V on a cluster": 1.35}], "agreement": {"margin": 0.03, "all methods but RPBE and CCSD(T) on a cluster and ωB97M-V on a cluster": {"on_each_member's_sign": {"agree": 3, "disagree": 0}, "on_each_pair's_order": {"agree": 2, "disagree": 0, "too_close_to_tell": 1}}, "all methods": {"on_each_member's_sign": {"agree": 3, "disagree": 0}, "on_each_pair's_order": {"agree": 1, "disagree": 0, "too_close_to_tell": 2}}, "HSE06-D3(BJ) against r²SCAN+rVV10": {"on_each_member's_sign": {"agree": 3, "disagree": 0}, "on_each_pair's_order": {"agree": 2, "disagree": 0, "too_close_to_tell": 1}, "mean_difference": 0.0267, "mean_absolute_difference_as_percent_of_the_mean_size": 2.5, "mean_absolute_difference_in_changes_between_members_as_percent_of_their_mean_size": 36.4}, "rev-vdW-DF2 against r²SCAN+rVV10": {"on_each_member's_sign": {"agree": 3, "disagree": 0}, "on_each_pair's_order": {"agree": 2, "disagree": 0, "too_close_to_tell": 1}, "mean_difference": -0.06, "mean_absolute_difference_as_percent_of_the_mean_size": 4.5, "mean_absolute_difference_in_changes_between_members_as_percent_of_their_mean_size": 18.2}, "RPBE against r²SCAN+rVV10": {"on_each_member's_sign": {"agree": 3, "disagree": 0}, "on_each_pair's_order": {"agree": 1, "disagree": 0, "too_close_to_tell": 2}, "mean_difference": 0.127, "mean_absolute_difference_as_percent_of_the_mean_size": 9.4, "mean_absolute_difference_in_changes_between_members_as_percent_of_their_mean_size": 100.0}, "CCSD(T) on a cluster against r²SCAN+rVV10": {"on_each_member's_sign": {"agree": 2, "disagree": 0}, "on_each_pair's_order": {"agree": 0, "disagree": 0, "too_close_to_tell": 1}, "mean_difference": 0.205, "mean_absolute_difference_as_percent_of_the_mean_size": 16.1, "mean_absolute_difference_in_changes_between_members_as_percent_of_their_mean_size": null}, "ωB97M-V on a cluster against r²SCAN+rVV10": {"on_each_member's_sign": {"agree": 2, "disagree": 0}, "on_each_pair's_order": {"agree": 0, "disagree": 0, "too_close_to_tell": 1}, "mean_difference": 0.08, "mean_absolute_difference_as_percent_of_the_mean_size": 6.3, "mean_absolute_difference_in_changes_between_members_as_percent_of_their_mean_size": null}}}, {"quantity": "the largest rise on the whole way from the reactants to the products, any desorption included, in eV", "methods_and_checks": ["Plane-wave PAW DFT on slabs in VASP 6.6.1, with no zero-point terms. A learned potential proposed the structures, r²SCAN+rVV10 converged them, and any other method is a single point on those. Where 17 saddles from the same search were set against experiments, mostly for small molecules on silicon and metals, r²SCAN+rVV10's energy from the gas was off by 0.38 eV on average (70% of their mean size), and too low in 16. Against seven measured activation energies of eliminations from silanes, halodisilanes and germanes in the gas, r²SCAN+rVV10 with zero-point terms was off by 0.18 eV on average (8%), and missed our mark on the changes between like reactions (0.28 eV off, or about 100% of their mean size). On those molecules ωB97M-V (7%) and CCSD(T) (5%) met our marks. The highest step of one atom's removal didn't predict the measured activation energies of eight whole etches of Si and SiO₂, and missed our mark. Three of those, all by halogens or their atoms, had a stage for which no path to a stable product was found, and the other five were off by 0.8 eV on average (about 80%). These checks, and any counts of repeated searches, are from calculations in our DFT code, another code. The quickest 26 of 28 steps that were searched afresh in both codes had the same sort of outcome, though in one a search found only a part of the path. Their r²SCAN+rVV10 barriers and other energies differed by a mean 0.018 eV (under 2%), and by at most 0.05 eV but for two reaction energies (0.13 and 0.28 eV), whose searches probably found different products. The other 2 weren't compared. RPBE has no dispersion term, so can put a state that dispersion binds, as it does a large adsorbed molecule, far too high. The methods' agreement is therefore also counted without it. A value “on a cluster” is a hybrid's on the slab, corrected to the named method on a cluster that is cut from it, and so isn't independent of that hybrid's."], "members": [{"member": "Cl₂", "note": "Its value was withheld."}, {"member": "HCl", "note": "Its own record lists a doubt. It counts from an adsorbed form off the path, and 1.00 eV of it in r²SCAN+rVV10 is only the rise from there to the path's start.", "r²SCAN+rVV10": 1.49, "HSE06-D3(BJ)": 1.48, "rev-vdW-DF2": 1.43, "RPBE": 1.53}, {"member": "HF", "r²SCAN+rVV10": 1.27, "CCSD(T) on a cluster": 1.48, "HSE06-D3(BJ)": 1.34, "rev-vdW-DF2": 1.23, "RPBE": 1.49, "ωB97M-V on a cluster": 1.36}, {"member": "H₂O", "r²SCAN+rVV10": 1.28, "CCSD(T) on a cluster": 1.48, "HSE06-D3(BJ)": 1.3, "rev-vdW-DF2": 1.2, "RPBE": 1.44, "ωB97M-V on a cluster": 1.35}], "agreement": {"margin": 0.03, "all methods but RPBE and CCSD(T) on a cluster and ωB97M-V on a cluster": {"on_each_member's_sign": {"agree": 3, "disagree": 0}, "on_each_pair's_order": {"agree": 2, "disagree": 0, "too_close_to_tell": 1}}, "all methods": {"on_each_member's_sign": {"agree": 3, "disagree": 0}, "on_each_pair's_order": {"agree": 2, "disagree": 0, "too_close_to_tell": 1}}, "HSE06-D3(BJ) against r²SCAN+rVV10": {"on_each_member's_sign": {"agree": 3, "disagree": 0}, "on_each_pair's_order": {"agree": 2, "disagree": 0, "too_close_to_tell": 1}, "mean_difference": 0.0267, "mean_absolute_difference_as_percent_of_the_mean_size": 2.5, "mean_absolute_difference_in_changes_between_members_as_percent_of_their_mean_size": 36.4}, "rev-vdW-DF2 against r²SCAN+rVV10": {"on_each_member's_sign": {"agree": 3, "disagree": 0}, "on_each_pair's_order": {"agree": 2, "disagree": 0, "too_close_to_tell": 1}, "mean_difference": -0.06, "mean_absolute_difference_as_percent_of_the_mean_size": 4.5, "mean_absolute_difference_in_changes_between_members_as_percent_of_their_mean_size": 18.2}, "RPBE against r²SCAN+rVV10": {"on_each_member's_sign": {"agree": 3, "disagree": 0}, "on_each_pair's_order": {"agree": 2, "disagree": 0, "too_close_to_tell": 1}, "mean_difference": 0.14, "mean_absolute_difference_as_percent_of_the_mean_size": 10.4, "mean_absolute_difference_in_changes_between_members_as_percent_of_their_mean_size": 81.8}, "CCSD(T) on a cluster against r²SCAN+rVV10": {"on_each_member's_sign": {"agree": 2, "disagree": 0}, "on_each_pair's_order": {"agree": 0, "disagree": 0, "too_close_to_tell": 1}, "mean_difference": 0.205, "mean_absolute_difference_as_percent_of_the_mean_size": 16.1, "mean_absolute_difference_in_changes_between_members_as_percent_of_their_mean_size": null}, "ωB97M-V on a cluster against r²SCAN+rVV10": {"on_each_member's_sign": {"agree": 2, "disagree": 0}, "on_each_pair's_order": {"agree": 0, "disagree": 0, "too_close_to_tell": 1}, "mean_difference": 0.08, "mean_absolute_difference_as_percent_of_the_mean_size": 6.3, "mean_absolute_difference_in_changes_between_members_as_percent_of_their_mean_size": null}}}, {"quantity": "the saddle's energy from the gas, in eV", "methods_and_checks": ["Plane-wave PAW DFT on slabs in VASP 6.6.1, with no zero-point terms. A learned potential proposed the structures, r²SCAN+rVV10 converged them, and any other method is a single point on those. Where 17 saddles from the same search were set against experiments, mostly for small molecules on silicon and metals, r²SCAN+rVV10's energy from the gas was off by 0.38 eV on average (70% of their mean size), and too low in 16. Against seven measured activation energies of eliminations from silanes, halodisilanes and germanes in the gas, r²SCAN+rVV10 with zero-point terms was off by 0.18 eV on average (8%), and missed our mark on the changes between like reactions (0.28 eV off, or about 100% of their mean size). On those molecules ωB97M-V (7%) and CCSD(T) (5%) met our marks. The highest step of one atom's removal didn't predict the measured activation energies of eight whole etches of Si and SiO₂, and missed our mark. Three of those, all by halogens or their atoms, had a stage for which no path to a stable product was found, and the other five were off by 0.8 eV on average (about 80%). These checks, and any counts of repeated searches, are from calculations in our DFT code, another code. The quickest 26 of 28 steps that were searched afresh in both codes had the same sort of outcome, though in one a search found only a part of the path. Their r²SCAN+rVV10 barriers and other energies differed by a mean 0.018 eV (under 2%), and by at most 0.05 eV but for two reaction energies (0.13 and 0.28 eV), whose searches probably found different products. The other 2 weren't compared. RPBE has no dispersion term, so can put a state that dispersion binds, as it does a large adsorbed molecule, far too high. The methods' agreement is therefore also counted without it. A value “on a cluster” is a hybrid's on the slab, corrected to the named method on a cluster that is cut from it, and so isn't independent of that hybrid's."], "members": [{"member": "Cl₂", "note": "Its value was withheld."}, {"member": "HCl", "note": "Its own record lists a doubt.", "r²SCAN+rVV10": 0.97, "CCSD(T) on a cluster": 1.19, "HSE06-D3(BJ)": 1.01, "rev-vdW-DF2": 0.98, "RPBE": 1.53, "ωB97M-V on a cluster": 1.03}, {"member": "HF", "r²SCAN+rVV10": 0.6, "CCSD(T) on a cluster": 0.92, "HSE06-D3(BJ)": 0.78, "rev-vdW-DF2": 0.66, "RPBE": 1.22, "ωB97M-V on a cluster": 0.79}, {"member": "H₂O", "r²SCAN+rVV10": 0.52, "CCSD(T) on a cluster": 0.81, "HSE06-D3(BJ)": 0.63, "rev-vdW-DF2": 0.51, "RPBE": 1.12, "ωB97M-V on a cluster": 0.67}], "agreement": {"margin": 0.03, "all methods but CCSD(T) on a cluster and RPBE and ωB97M-V on a cluster": {"on_each_member's_sign": {"agree": 3, "disagree": 0}, "on_each_pair's_order": {"agree": 3, "disagree": 0}}, "all methods": {"on_each_member's_sign": {"agree": 3, "disagree": 0}, "on_each_pair's_order": {"agree": 3, "disagree": 0}}, "HSE06-D3(BJ) against r²SCAN+rVV10": {"on_each_member's_sign": {"agree": 3, "disagree": 0}, "on_each_pair's_order": {"agree": 3, "disagree": 0}, "mean_difference": 0.11, "mean_absolute_difference_as_percent_of_the_mean_size": 15.8, "mean_absolute_difference_in_changes_between_members_as_percent_of_their_mean_size": 31.1}, "rev-vdW-DF2 against r²SCAN+rVV10": {"on_each_member's_sign": {"agree": 3, "disagree": 0}, "on_each_pair's_order": {"agree": 3, "disagree": 0}, "mean_difference": 0.02, "mean_absolute_difference_as_percent_of_the_mean_size": 3.8, "mean_absolute_difference_in_changes_between_members_as_percent_of_their_mean_size": 15.6}, "CCSD(T) on a cluster against r²SCAN+rVV10": {"on_each_member's_sign": {"agree": 3, "disagree": 0}, "on_each_pair's_order": {"agree": 3, "disagree": 0}, "mean_difference": 0.277, "mean_absolute_difference_as_percent_of_the_mean_size": 39.7, "mean_absolute_difference_in_changes_between_members_as_percent_of_their_mean_size": 22.2}, "RPBE against r²SCAN+rVV10": {"on_each_member's_sign": {"agree": 3, "disagree": 0}, "on_each_pair's_order": {"agree": 3, "disagree": 0}, "mean_difference": 0.593, "mean_absolute_difference_as_percent_of_the_mean_size": 85.2, "mean_absolute_difference_in_changes_between_members_as_percent_of_their_mean_size": 13.3}, "ωB97M-V on a cluster against r²SCAN+rVV10": {"on_each_member's_sign": {"agree": 3, "disagree": 0}, "on_each_pair's_order": {"agree": 3, "disagree": 0}, "mean_difference": 0.133, "mean_absolute_difference_as_percent_of_the_mean_size": 19.1, "mean_absolute_difference_in_changes_between_members_as_percent_of_their_mean_size": 28.9}}}, {"quantity": "the adsorption energy, in eV", "methods_and_checks": ["Plane-wave PAW DFT on slabs in VASP 6.6.1, with no zero-point terms. A learned potential proposed the structures, r²SCAN+rVV10 converged them, and any other method is a single point on those. Where 17 saddles from the same search were set against experiments, mostly for small molecules on silicon and metals, r²SCAN+rVV10's energy from the gas was off by 0.38 eV on average (70% of their mean size), and too low in 16. Against seven measured activation energies of eliminations from silanes, halodisilanes and germanes in the gas, r²SCAN+rVV10 with zero-point terms was off by 0.18 eV on average (8%), and missed our mark on the changes between like reactions (0.28 eV off, or about 100% of their mean size). On those molecules ωB97M-V (7%) and CCSD(T) (5%) met our marks. The highest step of one atom's removal didn't predict the measured activation energies of eight whole etches of Si and SiO₂, and missed our mark. Three of those, all by halogens or their atoms, had a stage for which no path to a stable product was found, and the other five were off by 0.8 eV on average (about 80%). These checks, and any counts of repeated searches, are from calculations in our DFT code, another code. The quickest 26 of 28 steps that were searched afresh in both codes had the same sort of outcome, though in one a search found only a part of the path. Their r²SCAN+rVV10 barriers and other energies differed by a mean 0.018 eV (under 2%), and by at most 0.05 eV but for two reaction energies (0.13 and 0.28 eV), whose searches probably found different products. The other 2 weren't compared. RPBE has no dispersion term, so can put a state that dispersion binds, as it does a large adsorbed molecule, far too high. The methods' agreement is therefore also counted without it. A value “on a cluster” is a hybrid's on the slab, corrected to the named method on a cluster that is cut from it, and so isn't independent of that hybrid's."], "members": [{"member": "Cl₂", "note": "Its own record lists a doubt.", "r²SCAN+rVV10": -0.32, "CCSD(T) on a cluster": -0.26, "HSE06-D3(BJ)": -0.28, "rev-vdW-DF2": -0.29, "RPBE": 0.13, "ωB97M-V on a cluster": -0.27}, {"member": "HCl", "note": "Its own record lists a doubt.", "r²SCAN+rVV10": -0.52, "HSE06-D3(BJ)": -0.48, "rev-vdW-DF2": -0.46, "RPBE": 0.05}, {"member": "HF", "r²SCAN+rVV10": -0.67, "CCSD(T) on a cluster": -0.56, "HSE06-D3(BJ)": -0.56, "rev-vdW-DF2": -0.57, "RPBE": -0.27, "ωB97M-V on a cluster": -0.57}, {"member": "H₂O", "r²SCAN+rVV10": -0.76, "CCSD(T) on a cluster": -0.68, "HSE06-D3(BJ)": -0.67, "rev-vdW-DF2": -0.69, "RPBE": -0.32, "ωB97M-V on a cluster": -0.68}], "agreement": {"margin": 0.03, "all methods but CCSD(T) on a cluster and RPBE and ωB97M-V on a cluster": {"on_each_member's_sign": {"agree": 4, "disagree": 0}, "on_each_pair's_order": {"agree": 6, "disagree": 0}}, "all methods": {"on_each_member's_sign": {"agree": 2, "disagree": 2}, "on_each_pair's_order": {"agree": 6, "disagree": 0}}, "HSE06-D3(BJ) against r²SCAN+rVV10": {"on_each_member's_sign": {"agree": 4, "disagree": 0}, "on_each_pair's_order": {"agree": 6, "disagree": 0}, "mean_difference": 0.07, "mean_absolute_difference_as_percent_of_the_mean_size": 12.3, "mean_absolute_difference_in_changes_between_members_as_percent_of_their_mean_size": 17.7}, "rev-vdW-DF2 against r²SCAN+rVV10": {"on_each_member's_sign": {"agree": 4, "disagree": 0}, "on_each_pair's_order": {"agree": 6, "disagree": 0}, "mean_difference": 0.065, "mean_absolute_difference_as_percent_of_the_mean_size": 11.5, "mean_absolute_difference_in_changes_between_members_as_percent_of_their_mean_size": 15.0}, "RPBE against r²SCAN+rVV10": {"on_each_member's_sign": {"agree": 2, "disagree": 2}, "on_each_pair's_order": {"agree": 6, "disagree": 0}, "mean_difference": 0.465, "mean_absolute_difference_as_percent_of_the_mean_size": 81.9, "mean_absolute_difference_in_changes_between_members_as_percent_of_their_mean_size": 35.4}, "CCSD(T) on a cluster against r²SCAN+rVV10": {"on_each_member's_sign": {"agree": 3, "disagree": 0}, "on_each_pair's_order": {"agree": 3, "disagree": 0}, "mean_difference": 0.0833, "mean_absolute_difference_as_percent_of_the_mean_size": 14.3, "mean_absolute_difference_in_changes_between_members_as_percent_of_their_mean_size": 11.4}, "ωB97M-V on a cluster against r²SCAN+rVV10": {"on_each_member's_sign": {"agree": 3, "disagree": 0}, "on_each_pair's_order": {"agree": 3, "disagree": 0}, "mean_difference": 0.0767, "mean_absolute_difference_as_percent_of_the_mean_size": 13.1, "mean_absolute_difference_in_changes_between_members_as_percent_of_their_mean_size": 11.4}}}, {"quantity": "the reaction energy, in eV", "methods_and_checks": ["Plane-wave PAW DFT on slabs in VASP 6.6.1, with no zero-point terms. A learned potential proposed the structures, r²SCAN+rVV10 converged them, and any other method is a single point on those. Where 17 saddles from the same search were set against experiments, mostly for small molecules on silicon and metals, r²SCAN+rVV10's energy from the gas was off by 0.38 eV on average (70% of their mean size), and too low in 16. Against seven measured activation energies of eliminations from silanes, halodisilanes and germanes in the gas, r²SCAN+rVV10 with zero-point terms was off by 0.18 eV on average (8%), and missed our mark on the changes between like reactions (0.28 eV off, or about 100% of their mean size). On those molecules ωB97M-V (7%) and CCSD(T) (5%) met our marks. The highest step of one atom's removal didn't predict the measured activation energies of eight whole etches of Si and SiO₂, and missed our mark. Three of those, all by halogens or their atoms, had a stage for which no path to a stable product was found, and the other five were off by 0.8 eV on average (about 80%). These checks, and any counts of repeated searches, are from calculations in our DFT code, another code. The quickest 26 of 28 steps that were searched afresh in both codes had the same sort of outcome, though in one a search found only a part of the path. Their r²SCAN+rVV10 barriers and other energies differed by a mean 0.018 eV (under 2%), and by at most 0.05 eV but for two reaction energies (0.13 and 0.28 eV), whose searches probably found different products. The other 2 weren't compared. RPBE has no dispersion term, so can put a state that dispersion binds, as it does a large adsorbed molecule, far too high. The methods' agreement is therefore also counted without it. A value “on a cluster” is a hybrid's on the slab, corrected to the named method on a cluster that is cut from it, and so isn't independent of that hybrid's."], "members": [{"member": "Cl₂", "note": "Its own record lists a doubt.", "r²SCAN+rVV10": 1.44, "CCSD(T) on a cluster": 1.51, "HSE06-D3(BJ)": 1.44, "rev-vdW-DF2": 1.28, "RPBE": 0.98, "ωB97M-V on a cluster": 1.45}, {"member": "HCl", "note": "Its own record lists a doubt.", "r²SCAN+rVV10": 0.33, "CCSD(T) on a cluster": 0.39, "HSE06-D3(BJ)": 0.29, "rev-vdW-DF2": 0.2, "RPBE": -0.21, "ωB97M-V on a cluster": 0.33}, {"member": "HF", "r²SCAN+rVV10": -0.22, "CCSD(T) on a cluster": -0.21, "HSE06-D3(BJ)": -0.19, "rev-vdW-DF2": -0.3, "RPBE": -0.69, "ωB97M-V on a cluster": -0.21}, {"member": "H₂O", "note": "It's to the lowest product found. The path's own is +0.16 eV in r²SCAN+rVV10.", "r²SCAN+rVV10": 0.1, "HSE06-D3(BJ)": 0.07, "rev-vdW-DF2": 0.0, "RPBE": -0.49}], "agreement": {"margin": 0.03, "all methods but CCSD(T) on a cluster and RPBE and ωB97M-V on a cluster": {"on_each_member's_sign": {"agree": 3, "disagree": 0, "too_close_to_tell": 1}, "on_each_pair's_order": {"agree": 6, "disagree": 0}}, "all methods": {"on_each_member's_sign": {"agree": 2, "disagree": 2}, "on_each_pair's_order": {"agree": 6, "disagree": 0}}, "HSE06-D3(BJ) against r²SCAN+rVV10": {"on_each_member's_sign": {"agree": 4, "disagree": 0}, "on_each_pair's_order": {"agree": 6, "disagree": 0}, "mean_difference": -0.01, "mean_absolute_difference_as_percent_of_the_mean_size": 4.8, "mean_absolute_difference_in_changes_between_members_as_percent_of_their_mean_size": 4.6}, "rev-vdW-DF2 against r²SCAN+rVV10": {"on_each_member's_sign": {"agree": 3, "disagree": 0, "too_close_to_tell": 1}, "on_each_pair's_order": {"agree": 6, "disagree": 0}, "mean_difference": -0.117, "mean_absolute_difference_as_percent_of_the_mean_size": 22.5, "mean_absolute_difference_in_changes_between_members_as_percent_of_their_mean_size": 5.2}, "RPBE against r²SCAN+rVV10": {"on_each_member's_sign": {"agree": 2, "disagree": 2}, "on_each_pair's_order": {"agree": 6, "disagree": 0}, "mean_difference": -0.515, "mean_absolute_difference_as_percent_of_the_mean_size": 98.6, "mean_absolute_difference_in_changes_between_members_as_percent_of_their_mean_size": 8.8}, "CCSD(T) on a cluster against r²SCAN+rVV10": {"on_each_member's_sign": {"agree": 3, "disagree": 0}, "on_each_pair's_order": {"agree": 3, "disagree": 0}, "mean_difference": 0.0467, "mean_absolute_difference_as_percent_of_the_mean_size": 7.0, "mean_absolute_difference_in_changes_between_members_as_percent_of_their_mean_size": 3.6}, "ωB97M-V on a cluster against r²SCAN+rVV10": {"on_each_member's_sign": {"agree": 3, "disagree": 0}, "on_each_pair's_order": {"agree": 3, "disagree": 0}, "mean_difference": 0.00667, "mean_absolute_difference_as_percent_of_the_mean_size": 1.0, "mean_absolute_difference_in_changes_between_members_as_percent_of_their_mean_size": 0.6}}}]}